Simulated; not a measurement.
{"property": "adsorption energy", "adsorbate": "tBuCOOH", "adsorbate_name": "pivalic acid", "adsorbate_formula": "C5H10O2", "surface": "bare Ru(0001)", "series": ["Adsorption of the carboxylic acids, RCOOH, on bare Ru(0001), changing the group R", "Adsorption of tBuCOOH on the close-packed faces of bare metals, changing the metal", "Adsorption of tBuCOOH on the metals, nitrides and oxides that meet in selective deposition, changing the surface", "Adsorption of tBuCOOH on Ru(0001), changing how the surface is ended"], "definition": "The energy of the slab with one adsorbate, less those of the relaxed clean slab and the free adsorbate, so that a negative one means binding. It has no zero-point, thermal or spin–orbit term.", "method": "Plane-wave PAW DFT, with a dipole correction and Gaussian smearing of 0.2 eV, extrapolated to none. r²SCAN+rVV10 relaxed the slabs at a cutoff of 570 eV with a shifted 2×2 mesh, and their energies are single points with a shifted 3×3 mesh. rev-vdW-DF2 and vdW-DF2 each relaxed the lowest structure and its references again, with no search of its own (so a looser form may be lower in it) and with the slab scaled to its own lattice, at 510 eV (570 for vdW-DF2). The free adsorbate is in a box, at Γ with 0.01 eV of smearing, relaxed from a conformer that the learned potential OrbMol chose. The DFT code's cutoffs are the middle of a smooth edge, and its single points have its search for lower electronic states. The slab's runs have no spin.", "slab": "The slab was cut from the bulk crystal, with 4 atomic layers. The lowest 2 are held at the bulk's places. Its cell has 64 Ru, and one adsorbate on one side, which is 0.99 per nm².", "search": "The learned potential PET-MAD with D3 and another learned potential proposed poses from 240 starts and 48 further moves. DFT took a few steps in 10 trials, and went on to relax 4. The search was for the whole molecule, and didn't look for its reactions, whose products may lie much lower. Starts were put in contact, so a barrier may lie between the gas and a structure here.", "known_errors": "Against 16 measured energies of NH₃ and small organic molecules on Cu, Ag, Au and Pt, r²SCAN+rVV10 failed our check. It missed them by 0.22 eV on average (31% of their mean), always binding too strongly, and changes between like cases by 0.22 eV (42%). The other methods' errors in the energies were 11% in rev-vdW-DF2, 34% in vdW-DF2 and 55% in RPBE (4 cases). Against the RPA on its own structures, on Cu, Ru, Mo and TiN, r²SCAN+rVV10 bound molecules more strongly by 0.42 eV on average (44%, in 38 cases), and atoms and radicals by 0.45 eV (12%, in 17). rev-vdW-DF2 did so by 21% and 13%. In 70 random cases, two searches that were at least as thorough as this one differed by over 0.05 eV in five (by up to 1.2 eV, or about 50%), and in a sixth only one of them found a minimum with the molecule whole. So a lower structure is missed in a few per cent or more. In 25 cases, 1.3 to 2 times the area moved the energy by 0.02 eV on average (1%), and 0.19 at most. On ten metallic faces two more held layers moved CO's and O's energies by 0.06 eV on average (2%), and by 0.13 at most.", "adsorption_energy_eV": {"r²SCAN+rVV10": -1.27, "rev-vdW-DF2": -1.07, "vdW-DF2": -0.79}, "agreement": "The 3 functionals agree on the sign. They span 0.48 eV, or 38% of r²SCAN+rVV10's value.", "log10_of_the_desorption_rate_per_s": {"about": "Only an estimate, which takes the binding energy for the barrier. Its prefactor of 1e16 per second is assumed, and could be off by two or three powers of ten. Each 0.1 eV of error in the energy is about another, and r²SCAN+rVV10 mostly binds too strongly, so the true rate is probably higher, and may lie outside the range. A reaction may come first.", "150 °C": {"r²SCAN+rVV10": 1, "range_over_the_functionals": [1, 7]}, "300 °C": {"r²SCAN+rVV10": 5, "range_over_the_functionals": [5, 9]}}, "in_r²SCAN+rVV10": {"geometry": {"about": "A bond here is a distance within 0.4 Å of the sum of two covalent radii, or 0.3 Å with H.", "binding": "1 of its O is bonded to 1 Ru of the surface.", "bonds_to_the_surface": {"adsorbate O (which had bonds to 1 C) to surface Ru": {"ang": [2.13], "bond_index_ICOBI": [0.27]}}, "height_of_its_lowest_O_over_the_outermost_Ru_ang": 2.13, "its_most_changed_bonds_free_and_adsorbed_ang": {"C–O": [[1.357, 1.309], [1.205, 1.237]], "O–H": [[0.968, 1.004]], "C–C": [[1.519, 1.509], [1.535, 1.543], [1.535, 1.529], [1.525, 1.528]]}, "largest_move_in_the_slab_but_for_H_ang": {"Ru": 0.04}, "shortest_distance_to_its_periodic_images_ang": 6.89}, "parts_of_the_energy_eV": {"straining_the_slab": 0.05, "straining_the_adsorbate": 0.14, "joining_the_two_in_those_shapes": -1.46}, "rVV10's_term_within_the_whole_eV": -0.44, "bader_charges_e": {"net_on_the_adsorbate's_atoms": -0.04, "at_its_closest_bonds_before_and_after": {"adsorbate O (which had bonds to 1 C)": [-1.23, -1.23], "surface Ru": [-0.06, 0.15]}}, "dipole_of_the_free_adsorbate_debye": 1.76, "work_function_clean_and_covered_eV": [5.15, 4.12], "d_band_centre_of_the_clean_site_from_the_fermi_level_eV": {"Ru": -1.59}, "other_relaxed_structures": [{"binding": "1 of its C is bonded to 1 Ru of the surface; 1 of its O is bonded to 2 Ru of the surface; 1 of its O is bonded to 1 Ru of the surface.", "closest_bonds": ["adsorbate C (which had bonds to 1 C and 2 O) to surface Ru, 2.11 Å", "adsorbate O (which had bonds to 1 C) to surface Ru, 2.10 Å"], "energy_from_the_same_zero_eV": -1.24}], "structure": {"about": "In Å, from the slab's nearest atom, with z along the outward normal.", "cell_ang": [[10.788, 0.0, 0.0], [-5.394, 9.343, 0.0], [0.0, 0.0, 27.0]], "adsorbate": ["C -1.09 -2.08 4.33", "C -0.20 -0.82 4.38", "C 1.27 -1.21 4.47", "C -0.61 0.07 5.56", "C -0.47 -0.12 3.07", "O 0.26 -0.32 2.09", "O -1.54 0.62 3.02", "H -0.82 -2.71 3.48", "H -2.14 -1.82 4.26", "H -0.92 -2.66 5.24", "H 1.44 -1.74 5.41", "H 1.55 -1.87 3.64", "H 1.92 -0.34 4.43", "H -1.66 0.34 5.52", "H -0.42 -0.48 6.49", "H -0.02 0.99 5.58", "H -1.69 0.94 2.08"], "nearest_atoms_of_the_slab": ["Ru 0.00 0.00 0.00", "Ru -2.73 0.00 -0.05", "Ru -1.36 2.36 -0.05", "Ru 1.35 -2.36 -0.05", "Ru 2.72 0.01 -0.05", "Ru -1.36 -2.36 -0.05", "Ru -4.04 2.33 -0.04", "Ru 1.36 2.36 -0.04", "Ru 0.00 -4.67 -0.04", "Ru -1.35 0.78 -2.08"]}}, "as_the_other_functionals_relaxed_it": {"rev-vdW-DF2": {"lattice_longer_by_percent": 0.5, "bond_from_its_O_to_Ru_ang": 2.13}, "vdW-DF2": {"lattice_longer_by_percent": 3.6, "bond_from_its_O_to_Ru_ang": 2.24}}, "orbital_levels_from_the_vacuum_eV": {"about": "An empty level within 1.2 eV of the vacuum is left out.", "r²SCAN+rVV10": {"free_adsorbate": {"highest_filled": -6.61}}}, "runs_below": "They are those on the slab with its adsorbate, and any that ran out of memory. The references' had like inputs, and are left out with their warnings. The first steps were stopped after six on purpose, which the DFT code can call a failure.", "run_times": ["relaxations with a learned potential, and not DFT (81 atoms): 29 s on one shared H100.", "search for poses with the learned potential PET-MAD-S 1.6.0 and D3 (81 atoms): 1,281 s on 16 vCPUs (AMD EPYC).", "r²SCAN+rVV10 first steps from several poses in the DFT code, 3 runs (81 atoms): 521 to 1,060 s each on 8 vCPUs (AMD EPYC).", "r²SCAN+rVV10 relaxation, 4 runs (81 atoms): 347 to 1,007 s each on 8 vCPUs (AMD EPYC).", "r²SCAN+rVV10 single point, 2 runs (81 atoms): 548 to 769 s each on 8 vCPUs (AMD EPYC).", "rev-vdW-DF2 relaxation (81 atoms): 585 s on 8 vCPUs (AMD EPYC).", "rev-vdW-DF2 single point (81 atoms): 119 s on 8 vCPUs (AMD EPYC).", "vdW-DF2 relaxation (81 atoms): 931 s on 8 vCPUs (AMD EPYC).", "vdW-DF2 single point (81 atoms): 107 s on 8 vCPUs (AMD EPYC)."]}